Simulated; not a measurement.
{"formula": "SrNiHf2N4", "space_group": "Cmcm", "property": "Bader charges", "method": {"name": "r²SCAN, with Bader's analysis of the density", "program": "our DFT code", "known_error": "In our tests on over 100 crystals, our DFT code's and VASP's mean charges of an element differed by 0.01 e in the median, and by about 0.3 e at most, in perchlorates, where our DFT code's match a calculation with all the electrons."}, "notes": ["Sites are numbered by element in the order of the structure's list, and are given only where an element's atoms differ by 0.05 e or more.", "A Bader charge is not an oxidation state: in a salt it's usually smaller, and in an alloy it also counts how the atoms share the space.", "Our own script averages the atoms' charges, and gives any maximum of the density on a bond between two like atoms of a non-metal or metalloid to those atoms.", "Electrons between the atoms, as in an electride, count as an atom's unless the density has a maximum there.", "The values leave out spin–orbit coupling.", "The remaining notes are on the crystal's structure and ground state.", "r²SCAN can give a metal moments that are too large, or that the real one lacks, and can choose the wrong order."], "caution": "The crystal's structure or ground state is in some doubt; see the notes after the results.", "values": {"mean_charges_e": {"Sr": 1.48, "Ni": 0.74, "Hf": 2.36, "N": -1.73}, "charges_of_unlike_sites_e": {"N1": -1.88, "N2": -1.6, "N3": -1.73}, "mean_basin_volumes_Å3": {"Sr": 15.8, "Ni": 9.4, "Hf": 10.8, "N": 13.7}}, "structure": {"cell": {"a": 3.284, "b": 11.01, "c": 11.249}, "sites": [["Sr", "4c", 0, 0.1008, 0.25], ["Ni", "4c", 0, 0.8316, 0.25], ["Hf", "8f", 0, 0.3655, 0.0525], ["N", "4a", 0, 0, 0], ["N", "4c", 0, 0.4213, 0.25], ["N", "8f", 0, 0.2587, 0.6043]], "relaxed_in": "r²SCAN", "starting_structure": "a calculated one from the Alexandria database"}, "ground_state": {"method": "r²SCAN", "program": "our DFT code", "energy_above_hull_meV_per_atom": 31, "magnetic_order": "antiferromagnetic"}, "notes_on_the_results": {"notes": ["The remaining notes are on the crystal's structure and ground state.", "Without a U, r²SCAN may turn an insulating nitride with moments into a metal: in our tests HSE06 opened a gap of over 0.3 eV in 12 of 40 such metals."]}, "run_times": {"this_property": ["Our DFT code, r²SCAN single point with Bader charges (16 atoms, 576 k-points, spin-polarised): 2.7 min on 16 vCPUs (AMD EPYC)."]}}